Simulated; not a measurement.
{"film": "amorphous In–Ga–Zn oxide (In:Ga:Zn = 1:3:6)", "defect": "a proton", "series": "Protons in whole cells of amorphous In–Ga–Zn oxides, from film to film", "method": "Plane-wave PAW DFT in our DFT code, at the one k-point (¼, ¼, ¼) and at the film's own fixed lattice. r²SCAN found the structures, with the middle of a smooth cutoff at 330 eV in the searches and then at 540 eV. HSE06, DD-PBE0 and HISS are single points at those structures, at 510 eV. DD-PBE0 has 1/ε∞ = 0.288 of exact exchange, by the film's calculated ε∞, and HISS is a double range-separated hybrid. An even number of electrons was relaxed without spin, and then tested for a lower magnetic state in r²SCAN, but not in the hybrids. \"HSE06, relaxed\" has each structure converged again in HSE06. The search alone was at the k-point (½, ½, ½). A site is named by the metals about its O in the perfect film. The proton was relaxed from three starts on every O, and from more on the lower ones, with no anneal of the film. The hydride was relaxed in holes throughout the cell, and again about the lowest. A minimum or a hop wasn't kept if its atoms that move over 0.5 Å are 20 or more, and form a chain across the cell, and so join their own images. A glass can relax for good when it's disturbed. So at low or limiting minima the defect was undone and the film relaxed, and any gain of over 0.05 eV was added back there, and at each minimum that is nearer to that film than to the first. That test can miss a gain, so a low site may still owe some of its depth to one. It can also find a gain that a form hadn't taken, which puts that form too high. At −1, H was also searched throughout the cell as a hydroxyl beside two electrons that metals trap, mostly by drawing two metals together as the O between them made way. That search was at (¼, ¼, ¼), and passed over any form whose undoing left the glass itself lower. Each such form has its own correction for images. It had no hops, so how fast it arises is unknown. The table's energies are r²SCAN single points at 540 eV on the search's structures. An O's lowest minimum may also be one that the search for hops came upon, and the low sites were searched hardest. The cell's lowest were relaxed again at 540 eV. A linear fit of ours, of the hybrids' energies to interatomic distances, then picked any further minima of charge +1 that a hybrid might put under the lowest, and up to three of those were converged too. One was passed over if it lay in another relaxed film, or if its own or a neighbour's undoing showed a gain in r²SCAN, or by that fit one of over half its depth in a hybrid. No value is the fit's. A formation energy has the Fermi level at the same method's conduction edge, with the atoms at rest, counts O from ½O₂ and H from ½H₂, and has Kumagai and Oba's correction for a charge's images, as the mean over the cell's converged structures at that charge. The level is the Fermi level at which the lowest forms that were found at the two charges tie, wherever they lie in the cell. It's counted from that edge, so one in the gap is negative. Lengths, charges and harmonic wavenumbers are r²SCAN's. In, Ga and Zn count as bonded to O within 2.65, 2.35 and 2.5 Å, and to H within 2.45, 2.2 and 2.25. A bond to O is broken or made if it passes that by 0.15 Å on both sides.", "film's_making": "The film is modelled by 8 cubic, periodic and stoichiometric cells of 154 atoms, with no surface and no hydrogen of their own. A learned potential cooled each from a melt, at 10 K/ps from 1,900 to 700 K, at no pressure. r²SCAN relaxed the cells to zero pressure, though a cube keeps a shear stress of about 1 GPa, and aged them: it put a vacancy (neutral, and +2) or a proton at each O, or a hydride beside each metal atom, relaxed, undid that and relaxed again, and kept any form that was over 0.04 eV lower with no O–O or metal–metal bond. A wider search can still find lower ones. A sputtered or ALD film isn't made so, and its structure may differ.", "known_errors": "In six cells of different compositions, r²SCAN's search for the proton went on with more starts at every O and about 70% more hops, which lowered the lowest site in one, by 0.06 eV. An anneal by a learned potential, of 32 ps at up to 900 K, then led to a deeper site in two, by 0.12 and 0.18 eV (9 and 15% of the long-range barrier), or in all six, by up to 0.5, if changes that span the cell count. None of those cells was of lowered density. Some of a site's depth in a hybrid may be a gain of the film's that r²SCAN lacks. The remaining tests were of defects at single sites in such films. Forms in five compositions were relaxed again in cells eight times as large, in r²SCAN at the lower cutoff and with no new search. Some bare vacancies then gave their electrons to the band, and fell by 0.4 to 1.5 eV (30% of r²SCAN's gap or more), so the small cell can hold forms that a film wouldn't. They were all three neutral ones whose filled level lay within 0.3 eV of the conduction edge, three of 13 from there to 0.7, and seven of nine at +1 within 0.6, but none of 13 deeper forms. With electrons kept at the defect, 39 levels moved by 0.05 eV (root mean square; 4% of that gap), and 81 formation energies by 0.06, but 20 others, in which more than five atoms move over 0.5 Å, by 0.18 (15%). At the same structures, 16 r²SCAN levels differed in VASP by 0.04 eV, and 40 formation energies by 0.07 (root mean squares; 3 and 5% of the gap). From each method's conduction edge, 29 levels lay on average 0.57 eV higher in r²SCAN than in the RPA with G₀W₀'s edge, and 0.40 higher in HSE06 (19 and 14% of G₀W₀'s gap). DD-PBE0's and HISS's differed from the RPA's by 2 and 5% of it (root mean squares), though their gaps are 17% wider. Those tests were made before the hydroxyl was searched at −1. With about twice the starts its energy stayed within 0.05 eV at 17 of 24 sites, fell at six, by up to 0.3 eV (about 25% of r²SCAN's gap), and rose at one, by 0.4. A site then also starts from the whole cell's other minima, which lowered about one in eight, by a median of 0.3 eV and up to 1.2. Others may be missed by as much. In cells eight times as large, 20 forms with two electrons trapped beside one H were relaxed again too. Five of the nine whose filled level lay over r²SCAN's conduction edge or within 0.3 eV of it gave them to the band, but none of 11 deeper ones. With their electrons kept, their levels moved by 0.05 eV (root mean square; 3% of r²SCAN's gap). With the hydroxyl, 13 r²SCAN levels differed in VASP by 0.02 eV (2% of the gap), and 11 lay on average 0.57 eV over the RPA's, HSE06's 0.36 over, DD-PBE0's 0.04 under and HISS's 0.06 over (19, 12, 1 and 2% of G₀W₀'s gap). The correction for images puts its whole charge at the H, which by a model of two point charges lowers its level by about 0.02 eV.", "lab_check": "We found no measured thermodynamic level or formation energy of this defect in an amorphous film, so those and their trends with composition are unchecked. r²SCAN and HSE06 make H a shallow donor in crystalline ZnO, In₂O₃ and β-Ga₂O₃, as H or muonium is observed to be, while DD-PBE0 and HISS put its (+1/−1) level 0.3 eV under β-Ga₂O₃'s conduction edge. In dense amorphous InGaZnO₄ each method makes the lowest H⁺ stabler than the lowest H⁻ up to the conduction edge, in all eight cells, and in HSE06 no neutral atom was stable at any of 58 sites, as measured carriers and muons imply. A hydroxyl beside two trapped electrons, which was searched after that check, is stabler than the cell's lowest H⁺ at the edge in one of them in DD-PBE0 and HISS, and in none in r²SCAN or HSE06. With no bar set, H⁻'s filled level there (at the 50 or so sites where it stood out from the valence band) was on average 27% shallower in HSE06 than a measured state that grows with H but may be OH's, and 3 to 6% deeper in HISS and DD-PBE0. Five of hydrogen's harmonic wavenumbers in crystalline ZnO and In₂O₃ were 5.3% from measured ones in r²SCAN (root mean square, with the stretches' anharmonicity taken out), which just misses our bar of 5%. HSE06's gap of amorphous InGaZnO₄ is 21% under measured ones, and DD-PBE0's and HISS's are 8 to 9% over.", "cell": {"name": "cell 2", "atoms": "In7 Ga21 Zn42 O84", "side_Å": 12.38, "film's_density_g/cm³": 5.44, "defects_per_cm³": "5e+20"}, "table_in_r²SCAN": {"columns": "the O and its metals; and at its lowest minimum, H's distances to that O and to the next in Å, the furthest move of an atom of the film in Å, and the energy. Energies are in eV, over the table's lowest.", "rows": ["70 InZn3 0.977 2.21 0.6 1.12", "71 InZn2 0.994 1.76 0.3 1.00", "72 Ga2Zn2 0.974 2.27 0.8 1.69", "73 InZn2 0.985 1.83 0.6 0.70", "74 GaZn4 1.010 1.66 1.1 0.70", "75 GaZn3 0.979 2.00 1.4 1.00", "76 GaZn3 0.977 1.83 0.6 0.49", "77 InZn2 1.001 1.74 0.4 0.00", "78 GaZn3 1.046 1.45 0.6 0.55", "79 GaZn3 0.989 1.74 0.5 1.01", "80 InGaZn2 0.967 2.43 0.9 1.12", "81 Ga3 0.993 1.69 1.0 0.65", "82 GaZn3 0.980 2.02 1.7 0.95", "83 InGa2 1.030 1.56 0.7 1.17", "84 InZn3 0.966 2.18 1.1 0.49", "85 InGaZn 1.079 1.37 0.3 0.59", "86 GaZn3 1.025 1.57 0.8 0.86", "87 Zn4 0.978 1.97 1.0 1.13", "88 In2Zn2 0.987 1.83 1.5 0.88", "89 Zn4 0.984 2.20 0.9 1.27", "90 InGaZn 0.992 1.76 0.5 0.73", "91 In2Ga 0.986 1.88 0.4 0.78", "92 Ga2Zn 1.030 1.55 1.3 0.72", "93 GaZn3 0.994 1.76 1.0 0.78", "94 In2GaZn 0.979 2.02 0.7 0.56", "95 In2Zn2 0.991 1.67 0.6 1.06", "96 GaZn2 1.001 1.82 0.7 0.63", "97 InGaZn2 0.975 2.32 1.1 0.81", "98 InGaZn 0.983 1.89 1.0 0.86", "99 InGa2 0.983 1.70 1.1 1.56", "100 GaZn2 0.983 2.07 0.3 0.70", "101 Zn4 0.971 2.15 1.2 0.52", "102 InGaZn2 0.975 2.31 0.6 1.62", "103 Ga2Zn2 1.006 1.69 0.6 0.97", "104 GaZn3 0.983 1.95 0.5 1.13", "105 GaZn3 0.971 2.35 0.9 1.21", "106 Ga2Zn 1.020 1.65 0.6 1.46", "107 Ga2Zn2 0.968 2.34 0.4 0.58", "108 Ga2Zn 1.039 1.51 0.8 0.83", "109 GaZn2 1.054 1.48 1.3 0.77", "110 InGaZn 1.029 1.51 0.2 0.50", "111 GaZn2 1.026 1.60 0.5 0.10", "112 Ga2Zn 1.027 1.50 0.5 0.92", "113 InGaZn2 0.995 1.69 1.1 1.02", "114 Ga2Zn2 1.002 1.72 1.3 0.68", "115 GaZn3 0.997 1.76 0.6 0.92", "116 InGa2Zn 1.005 1.67 0.3 1.58", "117 GaZn3 0.972 2.17 0.5 1.46", "118 In2Zn2 0.985 1.75 0.6 1.23", "119 Ga2Zn 0.994 1.75 0.7 0.99", "120 InGaZn 0.987 1.95 1.0 0.78", "121 GaZn3 0.994 1.78 0.6 1.02", "122 Ga2Zn2 1.015 1.61 0.6 0.92", "123 GaZn3 0.995 1.73 0.7 0.71", "124 GaZn3 0.983 1.86 0.5 1.06", "125 InZn3 0.981 2.11 0.5 1.11", "126 InZn3 0.993 1.76 0.7 1.04", "127 GaZn3 0.975 2.19 1.1 1.18", "128 InGa2Zn 1.009 1.72 0.8 1.22", "129 GaZn3 1.109 1.35 0.8 1.47", "130 InZn3 0.993 1.71 1.1 0.81", "131 Ga3Zn 1.034 1.59 0.8 1.59", "132 InGaZn2 1.078 1.43 0.9 0.94", "133 GaZn3 0.973 2.21 1.0 0.76", "134 GaZn2 0.969 2.43 0.4 0.65", "135 InGaZn 1.026 1.47 1.6 0.85", "136 GaZn3 1.002 1.78 0.8 1.09", "137 InGaZn2 1.025 1.56 0.5 1.34", "138 Zn4 0.977 1.98 1.1 0.55", "139 InGaZn2 1.023 1.54 1.2 0.74", "140 In2Ga 0.994 1.68 0.6 0.48", "141 GaZn3 0.964 2.20 1.1 0.57", "142 GaZn2 1.012 1.62 0.8 0.77", "143 InGaZn2 0.997 1.67 0.6 0.83", "144 GaZn2 0.969 2.18 0.4 0.36", "145 GaZn2 0.978 2.10 0.3 0.97", "146 GaZn2 1.107 1.34 0.3 0.58", "147 Ga3Zn 0.986 1.70 1.1 0.85", "148 GaZn2 1.006 1.63 0.3 0.88", "149 InGaZn2 0.972 2.24 0.6 1.05", "150 GaZn2 1.000 1.89 0.3 1.18", "151 GaZn2 0.980 2.04 0.6 0.32", "152 Ga2Zn2 0.978 2.60 0.8 1.39", "153 Zn4 0.995 1.65 0.4 1.13"], "mean_eV": 0.91, "standard_deviation_eV": 0.33, "mean_by_metals_eV": {"InZn2": "0.57 at 3 sites", "GaZn2": "0.66 at 12 sites", "InGaZn": "0.71 at 6 sites", "InZn3": "0.92 at 5 sites", "Zn4": "0.92 at 5 sites", "GaZn3": "0.96 at 19 sites", "Ga2Zn": "0.98 at 5 sites", "Ga2Zn2": "1.04 at 6 sites", "InGaZn2": "1.05 at 9 sites", "In2Zn2": "1.06 at 3 sites"}}, "cell's_gap_eV": {"r²SCAN": 1.45, "HSE06": 2.64, "DD-PBE0": 3.71, "HISS": 3.54, "HSE06, relaxed": 2.67}, "lowest_at_charge_+1": [{"site": "O 77 (InZn2)", "its_metals_in_the_perfect_film_(and_how_many_O_each_has)": "Zn at 1.92 Å (4 O), Zn at 1.94 Å (5 O), In at 2.08 Å (5 O)", "hydrogen_is": "a hydroxyl", "hydrogen": [{"nearest_O_Å": 1.001, "next_O_Å": 1.74, "between_those_O_Å": 2.71, "nearest_O's_metals": "Zn at 2.03 Å (4 O), Zn at 2.12 Å (5 O), In at 2.28 Å (5 O)", "Bader_charge_e": 0.62}], "H's_wavenumbers_cm⁻¹": [3053, 1125, 1000], "film's_change": {"furthest_move": "O by 0.40 Å"}, "atoms_within_3.5_Å_xyz": "H 0.00 0.00 0.00; O 0.31 -0.94 0.18; O -0.21 1.56 -0.75; Zn 0.38 -1.52 -1.85; Zn 2.16 -0.68 0.96; O -2.62 0.01 -0.29; Zn -1.84 0.97 -1.72; In -0.62 -2.04 1.95; Ga -0.65 2.76 0.55; O -0.95 -0.44 -2.77; Zn 0.83 1.56 -2.50; Zn -2.38 -1.83 -0.59; O -0.67 2.13 2.33; O 1.91 -0.03 -2.63; O 2.35 0.91 2.09; O -0.80 -0.44 3.25", "formation_energy_eV": {"r²SCAN": -1.09, "HSE06": -0.87, "DD-PBE0": -0.43, "HISS": -0.52, "HSE06, relaxed": -0.84}}, {"site": "O 111 (GaZn2)", "its_metals_in_the_perfect_film_(and_how_many_O_each_has)": "Ga at 1.79 Å (4 O), Zn at 1.93 Å (4 O), Zn at 1.97 Å (4 O)", "hydrogen_is": "a hydroxyl", "hydrogen": [{"nearest_O_Å": 1.026, "next_O_Å": 1.6, "between_those_O_Å": 2.62, "nearest_O's_metals": "Ga at 1.89 Å (4 O), Zn at 2.09 Å (4 O), Zn at 2.20 Å (4 O)", "Bader_charge_e": 0.63}], "H's_wavenumbers_cm⁻¹": [2565, 1295, 1072], "film's_change": {"furthest_move": "O by 0.45 Å"}, "atoms_within_3.5_Å_xyz": "H 0.00 0.00 0.00; O -0.18 0.91 -0.43; O 0.37 -1.49 0.44; Zn -1.85 0.32 -1.53; Ga -0.62 2.19 0.88; Zn 0.44 -2.11 -1.46; O -2.59 -0.59 -0.06; Zn 0.90 0.91 -2.36; Zn 2.16 -1.27 1.19; O -0.83 -1.02 -2.52; O -0.63 1.54 2.63; O 2.00 -0.63 -2.35; In -0.52 -2.53 2.09; O 2.40 0.31 2.36; Zn -2.35 -2.44 -0.31; Zn 2.50 1.93 1.30; O 0.93 3.19 0.83", "formation_energy_eV": {"r²SCAN": -0.98, "HSE06": -0.78, "DD-PBE0": -0.33, "HISS": -0.42, "HSE06, relaxed": -0.75}}], "lowest_H⁻_at_charge_−1,_from_151_starts": [{"hydrogen_is": "H on metal", "hydrogen": [{"nearest_O_Å": 2.452, "its_metals": "Ga at 1.57 Å (3 O), Ga at 1.78 Å (4 O)", "Bader_charge_e": -0.45}], "H's_wavenumbers_cm⁻¹": [2029, 908, 627], "film's_change": {"furthest_move": "Ga by 1.04 Å", "move_over_0.5_Å": "1 Ga, 2 O and 1 Zn", "bonds_broken": "1 Ga–O and 2 Zn–O", "bonds_made": "1 Zn–O"}, "atoms_within_3.5_Å_xyz": "H 0.00 0.00 0.00; Ga -0.73 -0.64 -1.24; Ga -0.17 1.40 1.08; O 0.82 2.31 -0.12; O 0.30 0.34 2.50; O 0.61 -1.62 -1.96; O -1.98 1.67 0.63; O -1.77 -1.95 -0.43; O 1.19 -2.27 1.31; O 2.77 0.36 -0.78; O -1.78 0.39 -2.33; Ga 2.35 -1.14 -1.68; Ga 1.51 -1.03 2.63; In -0.78 -3.08 1.00; Zn 2.17 2.03 -1.65", "formation_energy_eV": {"r²SCAN": 0.63, "HSE06": 0.4, "DD-PBE0": -0.07, "HISS": -0.09, "HSE06, relaxed": 0.37}}, {"hydrogen_is": "H on metal", "hydrogen": [{"nearest_O_Å": 2.537, "its_metals": "Ga at 1.59 Å (3 O)", "Bader_charge_e": -0.46}], "H's_wavenumbers_cm⁻¹": [1807, 747, 632], "film's_change": {"furthest_move": "Ga by 0.70 Å", "move_over_0.5_Å": "1 Ga", "bonds_broken": "2 Ga–O"}, "atoms_within_3.5_Å_xyz": "H 0.00 0.00 0.00; Ga 1.42 0.00 0.71; Ga -2.17 0.40 0.42; O -1.84 1.22 -1.25; Zn -0.66 0.28 -2.54; O -1.58 0.70 2.08; O 1.99 -1.87 -0.64; O 2.67 0.83 -0.40; O 1.30 -1.29 2.15; O 1.33 1.29 2.15; O -0.61 -1.61 -2.31; O -2.59 -1.42 0.23; Zn -0.13 -0.24 3.04; O 0.75 1.75 -2.42; Zn 1.34 -2.84 0.95; In -0.53 3.03 -1.18; Ga 1.05 -2.32 -2.16; Zn -1.84 -2.63 -1.10", "formation_energy_eV": {"r²SCAN": 0.71, "HSE06": 0.55, "DD-PBE0": 0.09, "HISS": 0.13, "HSE06, relaxed": 0.51}}], "level_(+1/−1)_with_H⁻_alone_at_−1,_from_the_conduction_edge_eV": {"r²SCAN": 0.86, "HSE06": 0.64, "DD-PBE0": 0.18, "HISS": 0.21, "HSE06, relaxed": 0.61}, "methods_agree_on_its_sign": true, "lowest_hydroxyls_beside_two_trapped_electrons_at_charge_−1,_from_396_starts": [{"hydrogen_is": "a hydroxyl", "hydrogen": [{"nearest_O_Å": 0.976, "next_O_Å": 2.01, "between_those_O_Å": 2.91, "nearest_O's_metals": "Zn at 1.95 Å (4 O), Zn at 2.00 Å (4 O), Zn at 2.33 Å (5 O)", "Bader_charge_e": 0.59}], "trapped_electrons": {"of_the_highest_filled_level": "Ga with 3 O has 20% (and gains 0.57 e), Ga with 3 O has 19% (and gains 0.60 e)", "closest_of_those_metals": "Ga–Ga at 2.35 Å, against 4.27 in the perfect film"}, "H's_wavenumbers_cm⁻¹": [3521, 1020, 870], "film's_change": {"furthest_move": "Ga by 1.18 Å", "move_over_0.5_Å": "2 Ga and 3 O", "bonds_broken": "2 Ga–O and 1 Zn–O"}, "atoms_within_3.5_Å_xyz": "H 0.00 0.00 0.00; O 0.25 -0.64 -0.69; O -1.01 0.59 1.63; Zn 2.18 -0.47 -0.45; Zn -0.01 -2.43 0.16; Ga -2.40 0.22 0.43; O 2.04 1.11 0.83; O -1.99 1.07 -1.16; Zn -1.10 -0.05 -2.49; O 0.96 -1.97 1.86; Zn -0.41 -0.86 2.73; O -2.41 -1.58 0.25; Zn 0.69 2.34 1.62; O -0.75 3.22 0.59; Ga -1.58 2.87 -0.95; O 2.80 0.73 -1.88", "formation_energy_eV": {"r²SCAN": 0.19, "HSE06": -0.06, "DD-PBE0": -0.52, "HISS": -0.49, "HSE06, relaxed": -0.09}}, {"hydrogen_is": "a hydroxyl", "hydrogen": [{"nearest_O_Å": 0.989, "next_O_Å": 1.7, "between_those_O_Å": 2.61, "nearest_O's_metals": "Zn at 2.00 Å (5 O), Zn at 2.05 Å (4 O), Zn at 2.15 Å (4 O)", "Bader_charge_e": 0.61}], "trapped_electrons": {"of_the_highest_filled_level": "Ga with 3 O has 25% (and gains 0.82 e), Zn with 4 O has 17% (and gains 0.30 e)", "closest_of_those_metals": "Ga–Zn at 2.45 Å, against 3.15 in the perfect film"}, "H's_wavenumbers_cm⁻¹": [3243, 1070, 941], "film's_change": {"furthest_move": "O by 1.54 Å", "move_over_0.5_Å": "1 O", "bonds_broken": "1 Ga–O", "bonds_made": "1 Zn–O"}, "atoms_within_3.5_Å_xyz": "H 0.00 0.00 0.00; O -0.23 0.65 0.71; O -0.40 -1.22 -1.11; Zn -2.25 0.45 0.40; Zn -0.28 -0.51 2.34; Zn 1.26 2.18 0.82; O -2.16 -1.12 1.49; In -1.20 -2.65 0.19; In 0.77 1.48 -2.45; Ga 2.86 0.37 1.22; O 0.02 -2.54 1.90; Ga 0.82 -2.18 -2.15; O 2.60 -1.54 1.01; O 0.61 2.98 -1.00; O -1.25 0.94 -2.95; O 1.34 -0.47 -3.04", "formation_energy_eV": {"r²SCAN": 0.41, "HSE06": 0.23, "DD-PBE0": -0.2, "HISS": -0.01, "HSE06, relaxed": 0.2}}], "that_level_with_the_lower_of_H⁻_and_a_hydroxyl_beside_two_trapped_electrons_eV": {"r²SCAN": 0.64, "HSE06": 0.4, "DD-PBE0": -0.04, "HISS": 0.02, "HSE06, relaxed": 0.38}, "methods_agree_on_that_one's_sign": false, "notes": ["The defect was undone at 41 minima of charge +1, and the film gained under 0.05 eV at each."], "run_times": ["rough r²SCAN relaxations of a search, in our DFT code, 173 runs (154 to 155 atoms): 105 to 2,328 s each on 4 vCPUs (AMD EPYC, Intel Xeon).", "r²SCAN single points at the search's sites, with the search for lower states, in our DFT code, 3 runs (155 atoms): 37 to 78 s each on one H200.", "r²SCAN single points at the search's sites, with the search for lower states, in our DFT code (155 atoms): 78 s on one H100.", "r²SCAN relaxation and single point, in our DFT code, 5 runs (154 to 155 atoms): 11 to 17 s each on one H200.", "single points in HSE06, DD-PBE0, HISS, with the search for lower states, in our DFT code, 16 runs (154 to 155 atoms): 33 to 47 s each on one H200.", "HSE06 relaxation and single point, in our DFT code, 5 runs (154 to 155 atoms): 19 to 37 s each on one H200.", "rough r²SCAN relaxations of a search, in our DFT code (154 atoms): 44 s on 8 vCPUs (AMD EPYC).", "single points in r²SCAN, HSE06, DD-PBE0, HISS, with the search for lower states, in our DFT code (154 atoms): 103 s on one H200.", "single points in HSE06, with the search for lower states, in our DFT code (154 atoms): 30 s on one H200.", "the whole cell's rough r²SCAN force constants, by finite differences, in our DFT code, 14 runs (155 atoms): 100 to 132 s each on one H200.", "r²SCAN saddle search and single point, in our DFT code, 10 runs (155 atoms): 12 to 14 s each on one H200.", "HSE06 saddle search and single point, in our DFT code, 10 runs (155 atoms): 21 to 28 s each on one H200.", "HSE06 saddle search and single point, in our DFT code, 6 runs (155 atoms): 26 to 31 s each on one H100.", "r²SCAN saddle search and single point, in our DFT code, 2 runs (155 atoms): 13 to 16 s each on one H100.", "single points in HSE06, DD-PBE0, HISS, with the search for lower states, in our DFT code, 8 runs (155 atoms): 37 to 55 s each on one H100.", "the molecule H₂ in each method, in our DFT code (2 atoms): 46 s on one H200.", "r²SCAN saddle search and single point, in our DFT code, 4 runs (155 atoms): 172 to 190 s each on 8 vCPUs (AMD EPYC).", "the whole cell's rough r²SCAN force constants, by finite differences, in our DFT code, 4 runs (155 atoms): 113 to 174 s each on one H100.", "r²SCAN force constants by finite differences, in our DFT code, 4 runs (155 atoms): 9 to 13 s each on one H200.", "r²SCAN relaxation and single point, in our DFT code, 3 runs (155 atoms): 147 to 260 s each on 8 vCPUs (AMD EPYC).", "HSE06 relaxation and single point, in our DFT code, 3 runs (155 atoms): 21 to 43 s each on one H100.", "r²SCAN force constants by finite differences, in our DFT code, 3 runs (155 atoms): 252 to 340 s each on 8 vCPUs (AMD EPYC)."]}